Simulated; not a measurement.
{"formula": "Mg4Ag3Al", "space_group": "P4/mmm", "property": "electric field gradients and quadrupole couplings", "method": {"name": "r²SCAN", "program": "dft", "known_error": "In our tests on 74 crystals, 83 quadrupole couplings of various elements lay typically 10% from the measured ones, and within 25% four times in five, though small ones can be far off."}, "notes": ["The gradients are for atoms at rest. Vzz is the tensor's principal value of largest size. A coupling is the size of eQVzz/h, for the isotope's tabulated quadrupole moment Q (Stone, IAEA, INDC(NDS)-0833, 2021). A site's number counts its element's sites in the structure's order."], "structure": {"cell": {"a": 3.335, "c": 13.14}, "sites": [["Mg", "2g", 0, 0, 0.1238], ["Mg", "2g", 0, 0, 0.3678], ["Ag", "1c", 0.5, 0.5, 0], ["Ag", "2h", 0.5, 0.5, 0.2488], ["Al", "1d", 0.5, 0.5, 0.5]], "relaxed_in": "r²SCAN", "starting_structure": "a calculated one from the Alexandria database"}, "values": {"sites": {"Mg1": {"Vzz_1e21_V_per_m2": 0.0}, "Mg2": {"Vzz_1e21_V_per_m2": -0.07, "asymmetry": 0.0, "isotope": "25Mg", "quadrupole_coupling_size_MHz": 0.356, "highest_NQR_line_MHz": 0.107}, "Ag1": {"Vzz_1e21_V_per_m2": -0.2, "asymmetry": 0.0}, "Ag2": {"Vzz_1e21_V_per_m2": null}, "Al": {"Vzz_1e21_V_per_m2": -0.47, "asymmetry": 0.0, "Vzz_axis": "along c", "isotope": "27Al", "quadrupole_coupling_size_MHz": 1.66, "highest_NQR_line_MHz": 0.498}}}, "ground_state": {"method": "r²SCAN", "program": "dft", "energy_above_hull_meV_per_atom": 42, "magnetic_order": "none"}, "notes_on_the_results": {"notes": ["In 10²¹ V/m², Vzz comes out as +0.16 (asymmetry 0.00) at Ag2. That isn't given as a value, since it changes much with the k-points.", "By Löwdin's projections, Al's p orbital along the axis of Vzz holds 1.18 electrons, and the two across it 0.95 each on average. These counts move charge from anions to cations, so they compare only between sites with like neighbours, and to about 0.03 electron. In our tests such counts followed large changes of a gradient, but not always those of about 10%.", "At Mg1, Vzz is under 0.005 in size, and is counted as zero.", "At Mg2 and Ag1, a coarser mesh of k-points may change the gradient by up to a quarter, or by 0.04 × 10²¹ V/m² where it is small."]}, "run_times": {"this_property": ["r²SCAN single point with electric field gradients (8 atoms, 2,704 k-points): 16 s on 16 vCPUs (AMD EPYC).", "r²SCAN single point with electric field gradients (8 atoms, 1,350 k-points): 25 s on 4 vCPUs (AMD EPYC).", "r²SCAN single point (8 atoms, 676 k-points): 21 s on 4 vCPUs (AMD EPYC).", "Together these used 7.3 vCPU-minutes."]}}